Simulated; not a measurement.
{"material": "amorphous W₆₇Ni₃₃", "nominal_atomic_percent": {"Ni": 33.0, "W": 67.0}, "how_its_cells_were_made": "The learned potential PET-MAD-S 1.6 cooled 6 melts of about 100 atoms (starting temperature 2500 to 2800 K) at 20 to 22 K/ps, with its pressure corrected to DFT's, to 45% of their starting temperature, and then to 300 K in a few ps. VASP, in r²SCAN at one k-point, without spin, then relaxed each glass's atoms and volume at 0 K. So fast a quench leaves more disorder than a real glass has, and the composition may really crystallise or unmix.", "cells": 6, "density": {"method": "The volume that VASP's r²SCAN gave after the learned potential's quench.", "known_error": "Against 31 measured amorphous metals it was 3% high on average, and its root-mean-square error in a change was 9%.", "g_per_cm3": 16.5}, "resistivity": {"method": "Calculated by the Kubo–Greenwood formula, in r²SCAN without spin, by our plane-wave PAW DFT code, at 500 eV on a shifted 3×3×3 mesh. The formula's delta function is broadened to a half-width of 0.1 eV at 1/e of its height. The cells' conductivities are averaged over the axes and then over the cells. The structure is VASP's relaxed one, with no thermal motion, so the temperature enters only by the Fermi function. Spin–orbit coupling, localisation beyond the cell, and a real sample's impurities, voids and surfaces are left out.", "known_error": "It narrowly missed our bar on 93 measured amorphous metals with under 40% of Mn, Fe and Co. It was about 10% low on average, and the root-mean-square error of the logarithm was 26% (32% among films), against 53% for one constant. By a split made afterwards, the 71 that are based on transition metals give 21% against 28%, with 83% of clearly different pairs in the right order, where our bar is 85%. All ten that measure over 300 µΩ cm came out at 0.4 to 0.7 of that. Only one of the 93 held nitrogen, and none was a boride or phosphide of an early transition metal.", "numerical_tests": "In tests on other cells, a 4×4×4 mesh moved seven resistivities by −2 to +7%. In PBEsol, 200 atoms moved three glasses' by about 1%, and raised a better conductor's by 19%. Our own sum on VASP's matrix elements agreed within 3% in three cells, in r²SCAN and PBEsol.", "cautions": ["Some of these results are doubtful; see the notes after them."], "at_300_k_microohm_cm": 140.0, "its_standard_error_over_the_cells": 2.0, "by_cell_microohm_cm": {"1": 135.0, "2": 138.0, "3": 140.0, "4": 143.0, "5": 141.0, "6": 145.0}, "at_other_broadenings_microohm_cm": {"0.05 eV": 145.0, "0.2 eV": 136.0, "0.4 eV": 131.0}, "notes_on_the_results": {"cautions": ["In cell 1, Bragg reflections are stronger than in most of our glasses, and such partial order can lower the resistivity.", "In cells 2, 3, 4 and 5, the program found no broadening at which the conductivity is level at 300 K.", "Among the checked alloys that were calculated at 100 to 200 µΩ cm, one constant did as well as this method (22%), so a small difference from another such alloy may not be real."]}}, "thermal_conductivity": {"method": "The electrons' part is from the same Kubo–Greenwood sums, in r²SCAN without spin, by our plane-wave PAW DFT code. The vibrations' part is by the harmonic theory of Allen and Feldman, in r²SCAN without spin, by our plane-wave PAW DFT code. That relaxed the atoms of cells 1 and 2 again, and found the force constants by perturbation theory, at 500 eV and Γ with the levels smeared by 0.2 eV. They were interpolated to 4×4×4 wavevectors, and the theory's delta function was given a standard deviation of 0.49 to 0.5 meV. The structure is frozen at every temperature. Anharmonicity and the long free paths of sound waves are left out.", "known_error": "It failed our check on 17 totals from laboratories, with a root-mean-square error of the logarithm of 44%, against 42% for a guess from one resistivity for all. Without one paper's three Fe–Sn films, whose values are indirect, those are 27 and 39%. By a split made afterwards, the seven non-magnetic ones, all bulk glasses of Zr or Pd, give 9 and 15%, but are too few to judge by. The electrons' part has the resistivity's error. In five non-magnetic glasses the vibrations' part was 0.4 to 0.8 of what the measured total leaves after the Wiedemann–Franz law. Only room temperature was compared.", "total_at_300_k_w_per_m_k": 5.84, "electrons_part_at_300_k_w_per_m_k": 5.29, "their_lorenz_number_v2_per_k2": 2.47e-08, "vibrations_part_at_300_k_w_per_m_k": 0.56, "total_by_temperature_w_per_m_k": {"100 K": 2.2, "150 K": 3.13, "200 K": 4.04, "250 K": 4.94, "300 K": 5.84, "400 K": 7.65, "500 K": 9.48, "600 K": 11.3}}, "thermopower": {"method": "The same Kubo–Greenwood sums, in r²SCAN without spin, by our plane-wave PAW DFT code.", "known_error": "It isn't converged in the mesh or the broadening, and halving or doubling that flipped its sign in about a third of 270 alloys. In three papers' nine glasses, eight of them based on Ca or Ga, its sign was right, and its root-mean-square error was 4 µV/K, against 6 for guessing zero. It didn't follow their changes with composition.", "at_300_k_microvolt_per_k": 0.1, "its_standard_error_over_the_cells": 2.0, "at_other_broadenings_microvolt_per_k": {"0.05 eV": 0.0, "0.2 eV": 1.3}}, "density_of_states": {"method": "Our sums over the same levels, in r²SCAN without spin, by our plane-wave PAW DFT code, each broadened by exp(−x²/s²) with s = 0.15 eV, and counting both spins.", "known_error": "It wasn't checked against measurements. A measured Sommerfeld coefficient is larger than the bare one, by the electrons' coupling to vibrations and spins.", "at_the_fermi_level_per_ev_and_atom": 0.77, "bare_sommerfeld_coefficient_mj_per_k2_and_mole_of_atoms": 1.8, "by_depth_below_the_fermi_level_per_ev_and_atom": {"0.5 eV": 0.99, "1 eV": 1.16, "1.5 eV": 1.34, "2 eV": 1.45, "2.5 eV": 1.57, "3 eV": 1.68, "3.5 eV": 1.56, "4 eV": 1.04, "4.5 eV": 0.66, "5 eV": 0.8, "5.5 eV": 0.86, "6 eV": 0.4, "6.5 eV": 0.24, "7 eV": 0.1, "7.5 eV": 0.14, "8 eV": 0.07}}, "thermodynamics": {"method": "Our harmonic sums over the modes of cells 1 and 2, in r²SCAN without spin, by our plane-wave PAW DFT code, at constant volume and with no part for electrons or spins.", "known_error": "They weren't checked against measurements. They leave out anharmonicity, expansion, the glass transition and the configurational entropy.", "heat_capacity_j_per_g_k": {"100 K": 0.116, "150 K": 0.143, "200 K": 0.155, "250 K": 0.162, "300 K": 0.166, "400 K": 0.17, "500 K": 0.172, "600 K": 0.173}, "vibrational_entropy_at_300_k_j_per_k_and_mole_of_atoms": 35.4, "zero_point_energy_mev_per_atom": 29.2}, "run_times": ["r²SCAN ground state and Kubo–Greenwood sums in our DFT code, 6 runs (100 atoms): 254 to 287 s each on 16 vCPUs (AMD EPYC).", "r²SCAN relaxation, perturbation theory and Allen–Feldman sums in our DFT code, 2 runs (100 atoms): 748 to 923 s each on 16 vCPUs (AMD EPYC)."]}